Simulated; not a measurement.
{"formula": "Sc3Cu2Zn9", "space_group": "Immm", "property": "Bader charges", "method": {"name": "r²SCAN, with Bader's analysis of the density", "program": "our DFT code", "known_error": "In our tests on over 100 crystals, our DFT code's and VASP's mean charges of an element differed by 0.01 e in the median, and by about 0.3 e at most, in perchlorates, where our DFT code's match a calculation with all the electrons."}, "notes": ["Sites are numbered by element in the order of the structure's list, and are given only where an element's atoms differ by 0.05 e or more.", "A Bader charge is not an oxidation state: in a salt it's usually smaller, and in an alloy it also counts how the atoms share the space.", "Our own script averages the atoms' charges, and gives any maximum of the density on a bond between two like atoms of a non-metal or metalloid to those atoms.", "Electrons between the atoms, as in an electride, count as an atom's unless the density has a maximum there."], "structure": {"cell": {"a": 4.203, "b": 9.174, "c": 11.295}, "sites": [["Sc", "2a", 0, 0, 0], ["Sc", "4i", 0, 0, 0.2897], ["Cu", "4h", 0, 0.1563, 0.5], ["Zn", "2d", 0.5, 0, 0.5], ["Zn", "8l", 0, 0.2768, 0.1362], ["Zn", "8l", 0, 0.366, 0.3581]], "relaxed_in": "r²SCAN", "starting_structure": "a calculated one from the Alexandria database"}, "values": {"mean_charges_e": {"Sc": 1.54, "Cu": -0.46, "Zn": -0.41}, "charges_of_unlike_sites_e": {"Zn1": -0.16, "Zn2": -0.34, "Zn3": -0.55}, "mean_basin_volumes_Å3": {"Sc": 11.8, "Cu": 14.9, "Zn": 17.0}}, "ground_state": {"method": "r²SCAN", "program": "our DFT code", "energy_above_hull_meV_per_atom": 29, "magnetic_order": "none"}, "run_times": {"this_property": ["Our DFT code, r²SCAN single point with Bader charges (14 atoms, 432 k-points): 19 s on 16 vCPUs (AMD EPYC)."]}}